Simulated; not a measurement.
{"reaction": "[Ru(C₂H₃O₂)(H₂O)₅]⁺ + C₂H₃O₂⁻ ⇌ [Ru(C₂H₃O₂)₂(H₂O)₄] + H₂O", "what": "Binding of C₂H₃O₂⁻, to give Ru(II) with 2 × acetate, at a net charge of 0", "ligand": {"name": "acetate", "as_a_neutral_molecule": "C₂H₄O₂", "SMILES_without_its_movable_protons,_and_with_its_donors_numbered": "[O-:1]C(C)=[O:2]"}, "about": "An equilibrium in water at 25 °C and infinite dilution, of the sort that decides what wet etches, cleans and polishes dissolve and keep in solution. A complex here has one central atom, and is given in its lowest form found, with whatever number of bound waters that has. Ions and ligands are crossed to fill series, so many of these species would really precipitate, polymerise or react further, or form too slowly to be seen, and none of that is considered.", "series": ["Binding of C₂H₃O₂⁻, to give M(II) with 2 × acetate, at a net charge of 0", "Binding of L, with a charge of −1, to give Ru(II) with 2 × L, at a net charge of 0", "Binding of C₂H₃O₂⁻, to give Ru(II) with n × acetate, at a net charge of +2 − n"], "method": {"solvent": "There are two models of the water, both inside a continuum. The fuller one gives each solute 12 explicit outer waters, beyond any that are bound to its centre. The other has no outer waters. The continuum has no hydrogen bonds, and hydrates small or highly charged ions too weakly, so without outer waters a reaction that neutralises charge is often too favourable by many powers of ten.", "structures": "The learned potential OrbMol-v2, with a cheap continuum and corrections from DFT, searched the number of bound waters, the donors, the protons' places, the shape and the conformation. The lowest forms were then relaxed in B3LYP-D4 by PySCF, in C-PCM water with SMD's radii, with def2-SVP on H to F, def2-TZVP on heavier atoms (less the main groups' f functions), and diffuse functions on N, chalcogens and halogens. They were ranked by their free energy in ωB97M-V, the main method, less 8 kJ/mol for each bound water, which is our estimate of its gain from outer waters. The lowest was given outer waters, as were any close second and any likely form with one or two more bound waters, which may last only among outer ones. The lowest of those was then taken, by that method and the potential's vibrations, or by DFT's own where those were in doubt. It's used in every method. The model with no outer waters uses the form from which that cluster was begun, which needn't be its own lowest. Except under its clusters, a species is described below as it is with no outer waters.", "outer_waters": "The learned potential searched about 250 arrangements of the outer waters on that form, and B3LYP-D4 relaxed the whole of the likeliest cluster in which the solute keeps its protons and ligands. Its vibrations are from one-sided differences of DFT's forces, less the potential's estimate of their anharmonic error. A solute X has the chemical potential of X(H₂O)₁₂, less that of (H₂O)₁₂ at a twelfth of the liquid's concentration. One minimum so stands for the liquid's many arrangements. Bound waters may come off as it relaxes, which leaves more than 12 outer ones, and those further ones are subtracted at water's own chemical potential. The solute's conformation isn't searched again among the waters, so it may keep an inner hydrogen bond that they would really open. A free ligand, or an ion with only water's ligands, usually has the mean of two or three independent searches. Any CCSD(T) value with outer waters is ωB97M-V's, plus what CCSD(T) changes in the reaction without them, in which each proton is for this counted as H₃O⁺ less H₂O. There is none if a species has another form among the waters.", "free_energies": "All methods share the terms for nuclear motion: a rigid rotor with B3LYP-D4's unscaled harmonic vibrations, from differences of its forces, with Grimme's free-rotor entropy for modes under about 100 cm⁻¹. Small imaginary wavenumbers, which waters' nearly free turns often give, count as real. The terms include the spin's multiplicity and the symmetry number, which for a complex and its clusters is that of its donors on the nearest ideal polyhedron, halved if it's chiral and its ligand isn't. A linear complex has the whole molecule's, if that is larger. Other forms, conformers and orbital degeneracy aren't counted. Solutes are at 1 mol/L, and water is the pure liquid.", "energies": "Final energies are single points by PySCF, in the def2-TZVPD basis with density fitting, in SMD's continuum of water at 25 °C, with SMD18's radii for Br and I and at least 2 Å for each metal. Elements past Kr have def2's scalar-relativistic core potentials, and there is no other relativity, no spin–orbit coupling and no counterpoise correction. The second continuum is C-PCM, with 1.2 times the van der Waals radii (1.32 Å for H, and at least 2.4 Å for metals) and no surface tensions. The values in a vacuum are on the same structures. There most ions with two or more negative charges don't bind their last electrons, which only the basis holds in. CCSD(T) is a composite estimate of its basis limit in a vacuum, with ωB97M-V's solvation energy added: Hartree–Fock in quadruple zeta, MP2's correlation extrapolated from triple and quadruple zeta (both by PySCF), and Psi4's DLPNO-CCSD(T) less its local MP2 in triple zeta, with its normal cut-offs, but for a tight one on pairs and looser ones on triples. The bases are jun-cc-pV(n+d)Z for H, B to F and Al to Cl, cc-pwCVnZ for the d block, and aug-cc-pwCVnZ less its highest diffuse shell for the heavier p block, with core potentials from Cu on. The d block's outer cores and the heavier p block's d shells are correlated, and other cores are frozen. On 14 small reactions of ours, the local approximation was 0.014 eV (0.6% of their mean size) from canonical CCSD(T) on average, and at most 0.04 eV (3%), and bound every complex a little too weakly.", "water": "With outer waters, a water molecule's chemical potential is the step from (H₂O)₁₂ to (H₂O)₁₃, by the means of about 16 searches of each. Without them, it's that of one molecule in the continuum, at 55.34 mol/L.", "properties": "Charges, spins and Wiberg's bond orders are of ωB97M-V's orbitals in SMD, in intrinsic atomic orbitals that are built on the free atoms' Hartree–Fock orbitals. The frontier levels are that calculation's too, where the lowest empty one is often a diffuse state, and the dipole is about the centre of mass.", "tests": "Of 464 species that were searched again with twice the starts, 13 came out over 14 kJ/mol lower with outer waters, which is 2.5 powers of ten in a constant, and 13 as much higher. The largest fall was 25 kJ/mol. Of 925 searches of outer waters on ions that had several, 1 ended over 25 kJ/mol above their middle one, or the lower of two. Such a stray is left out, but wouldn't be noticed in a complex with a ligand, which nearly always has only one. In 189 reactions with no outer waters, ωB97M-V/def2-QZVPPD was 2.9 kJ/mol from the main method on average (4.2% of their free energies' mean size). In 189 reactions with no outer waters, ωB97M-V by Psi4 was 0.9 kJ/mol from the main method on average (1.3% of their free energies' mean size).", "runs": "The runs below include those on rival forms, whose warnings needn't apply to the forms that are used."}, "results": [{"model": "with 12 outer waters", "equation": "[Ru(C₂H₃O₂)(H₂O)₅]⁺ + C₂H₃O₂⁻ ⇌ [Ru(C₂H₃O₂)₂(H₂O)₄] + H₂O", "known_error": "Against 553 binding constants that were measured, or follow from measured constants, ωB97M-V's values with 12 outer waters were 2.5 powers of ten off on average (50% of their mean size), with a mean error of +1.8. The other methods' average misses were: PBE0-D3(BJ) 3.3, r²SCAN-D4 2.9, CCSD(T) 2.5 (on 131). Between like-charged cases that differ only in the ion or the ligand, the 2741 changes were off by 67% of their measured mean size, and 92% of the 1754 of a power of ten or more had the right sign. Within one oxidation state, the 2708 changes were off by 67% of their measured mean size, and 92% of the 1736 of a power of ten or more had the right sign. The check of ωB97M-V, whose marks were 2 powers of ten, 50% and 85%, was missed. For the 270 with a ligand that we class, like this one, as binding by one donor, the mean error was +0.3, with a standard deviation of 1.9. For the 47 with this case's charges, the mean error was +0.0, with a standard deviation of 2.1. For the 17 with this ligand, the mean error was +0.6, with a standard deviation of 1.3. Too few have this ion to give an error for those.", "scatter": "Independent searches of one solute's outer waters scatter by about 6 kJ/mol, which here is a standard deviation of about 1.5 in the value.", "log₁₀ K of binding": {"ωB97M-V": 4.4, "PBE0-D3(BJ)": 4.5, "r²SCAN-D4": 4.9, "CCSD(T)": 5.2}, "agreement": "The 4 methods agree in sign, and span 0.8, or 18% of ωB97M-V's value. They share the structures and the model of the water, whose errors aren't in that spread."}, {"model": "with no outer waters", "equation": "[Ru(C₂H₃O₂)(H₂O)₅]⁺ + C₂H₃O₂⁻ ⇌ [Ru(C₂H₃O₂)₂(H₂O)₄] + H₂O", "known_error": "Against 553 binding constants that were measured, or follow from measured constants, ωB97M-V's values with no outer waters were 9.3 powers of ten off on average (185% of their mean size), with a mean error of +9.3. The other methods' average misses were: PBE0-D3(BJ) 10.0, r²SCAN-D4 10.1, LC-ωPBE-D3(BJ) 10.4, CCSD(T) 9.1 (on 188). Between like-charged cases that differ only in the ion or the ligand, the 2741 changes were off by 121% of their measured mean size, and 93% of the 1754 of a power of ten or more had the right sign. Within one oxidation state, the 2708 changes were off by 120% of their measured mean size, and 93% of the 1736 of a power of ten or more had the right sign. The check of ωB97M-V, whose marks were 2 powers of ten, 50% and 85%, was missed. For the 270 with a ligand that we class, like this one, as binding by one donor, the mean error was +6.9, with a standard deviation of 5.1. For the 47 with this case's charges, the mean error was +7.4, with a standard deviation of 4.2. For the 17 with this ligand, the mean error was +5.8, with a standard deviation of 2.4. Too few have this ion to give an error for those.", "log₁₀ K of binding": {"ωB97M-V": 7.6, "PBE0-D3(BJ)": 9.0, "r²SCAN-D4": 10.3, "LC-ωPBE-D3(BJ)": 8.0, "CCSD(T)": 8.4}, "agreement": "The 5 methods agree in sign, and span 2.7, or 36% of ωB97M-V's value. They share the structures and the model of the water, whose errors aren't in that spread.", "in_another_continuum": {"ωB97M-V in C-PCM": 11.3}}], "free_energy's_parts_kJ_per_mol": {"ωB97M-V energy in a vacuum": -492.8, "ωB97M-V SMD solvation": 434.3, "B3LYP-D4 nuclear motion, with spin and symmetry": 15.0, "total with no outer waters": -43.5, "ωB97M-V change to the model with outer waters": 18.1, "total with 12 outer waters": -25.3}, "species": [{"species": "[Ru(C₂H₃O₂)(H₂O)₅]⁺", "spin": "singlet", "spins_tried": ["singlet"], "coordination_number": 6, "shape": "octahedral", "opposite_each_other": ["H₂O and H₂O", "H₂O and H₂O", "H₂O and carboxyl O of C₂H₃O₂"], "bonds_to_the_centre": [{"donor": "carboxyl O of C₂H₃O₂", "B3LYP-D4_lengths_Å": [2.086], "ωB97M-V_bond_orders": [0.37]}, {"donor": "H₂O", "B3LYP-D4_lengths_Å": [2.143, 2.144, 2.144, 2.144, 2.167], "ωB97M-V_bond_orders": [0.29, 0.3, 0.28, 0.28, 0.26]}], "ωB97M-V_charges_e": {"Ru": 0.91, "C₂H₃O₂": -0.66, "H₂O, on average": 0.15}, "most_positive_proton": {"on": "O", "ωB97M-V_charge_e": 0.434, "B3LYP-D4_bond_length_Å": 0.972}, "ωB97M-V_levels_eV": {"highest filled": -8.064, "lowest empty": 0.482}, "ωB97M-V_dipole_D": 9.77, "ωB97M-V_SMD_solvation_energy_kJ_per_mol": -321.0, "CCSD_T1_diagnostic": 0.015, "B3LYP-D4_zero_point_energy_kJ_per_mol": 467.5, "symmetry_number": 4, "searched": {"relaxations by the learned potential": 528, "constitutions ranked by DFT": 26, "forms that DFT began to relax": 10}, "other_forms": [{"form": "[Ru(C₂H₃O₂)(H₂O)₄]⁺", "spin": "singlet", "shape": "octahedral", "donors": {"carboxyl O of C₂H₃O₂": 2, "H₂O": 4}, "free_energy_above_it_with_no_outer_waters_kJ_per_mol": {"ωB97M-V": 11.4, "PBE0-D3(BJ)": 15.2, "r²SCAN-D4": 10.7, "LC-ωPBE-D3(BJ)": 13.7}}], "its_clusters_with_outer_waters": [{"hydrogen_bonds_given_to_the_outer_waters": 8, "hydrogen_bonds_taken_from_them": 6, "ωB97M-V_charge_on_them_e": 0.28, "B3LYP-D4_bonds_to_the_centre_Å": {"carboxyl O of C₂H₃O₂": [2.104], "H₂O": [2.144, 2.152, 2.153, 2.156, 2.17]}, "ωB97M-V_chemical_potential_less_that_with_no_outer_waters_kJ_per_mol": -25.0}]}, {"species": "C₂H₃O₂⁻", "spin": "singlet", "ωB97M-V_most_negative_donor's_charge_e": -0.8, "ωB97M-V_levels_eV": {"highest filled": -9.431, "lowest empty": 1.207}, "ωB97M-V_dipole_D": 5.56, "ωB97M-V_SMD_solvation_energy_kJ_per_mol": -301.2, "CCSD_T1_diagnostic": 0.0168, "B3LYP-D4_zero_point_energy_kJ_per_mol": 126.5, "symmetry_number": 1, "searched": {"relaxations by the learned potential": 132, "constitutions ranked by DFT": 1, "forms that DFT began to relax": 1}, "its_clusters_with_outer_waters": [{"hydrogen_bonds_given_to_the_outer_waters": 0, "hydrogen_bonds_taken_from_them": 5, "ωB97M-V_charge_on_them_e": -0.38, "ωB97M-V_chemical_potential_less_that_with_no_outer_waters_kJ_per_mol": -10.3}, {"hydrogen_bonds_given_to_the_outer_waters": 0, "hydrogen_bonds_taken_from_them": 6, "ωB97M-V_charge_on_them_e": -0.39, "ωB97M-V_chemical_potential_less_that_with_no_outer_waters_kJ_per_mol": -15.6}, {"hydrogen_bonds_given_to_the_outer_waters": 0, "hydrogen_bonds_taken_from_them": 5, "ωB97M-V_charge_on_them_e": -0.39, "ωB97M-V_chemical_potential_less_that_with_no_outer_waters_kJ_per_mol": -14.6}]}, {"species": "[Ru(C₂H₃O₂)₂(H₂O)₄]", "spin": "singlet", "spins_tried": ["singlet"], "coordination_number": 6, "shape": "octahedral", "opposite_each_other": ["H₂O and H₂O", "H₂O and carboxyl O of C₂H₃O₂", "H₂O and carboxyl O of C₂H₃O₂"], "bonds_to_the_centre": [{"donor": "carboxyl O of C₂H₃O₂", "B3LYP-D4_lengths_Å": [2.088, 2.091], "ωB97M-V_bond_orders": [0.36, 0.35]}, {"donor": "H₂O", "B3LYP-D4_lengths_Å": [2.138, 2.157, 2.161, 2.167], "ωB97M-V_bond_orders": [0.31, 0.27, 0.28, 0.25]}], "ωB97M-V_charges_e": {"Ru": 0.88, "C₂H₃O₂, on average": -0.65, "H₂O, on average": 0.11}, "most_positive_proton": {"on": "O", "ωB97M-V_charge_e": 0.432, "B3LYP-D4_bond_length_Å": 0.972}, "ωB97M-V_levels_eV": {"highest filled": -7.665, "lowest empty": 0.62}, "ωB97M-V_dipole_D": 12.17, "ωB97M-V_SMD_solvation_energy_kJ_per_mol": -157.1, "CCSD_T1_diagnostic": 0.0161, "B3LYP-D4_zero_point_energy_kJ_per_mol": 531.5, "symmetry_number": 2, "searched": {"relaxations by the learned potential": 220, "constitutions ranked by DFT": 14, "forms that DFT began to relax": 9}, "other_forms": [{"form": "[Ru(C₂H₃O₂)₂(H₂O)₃]", "spin": "singlet", "shape": "octahedral", "donors": {"carboxyl O of C₂H₃O₂": 3, "H₂O": 3}, "free_energy_above_it_with_no_outer_waters_kJ_per_mol": {"ωB97M-V": 8.5, "PBE0-D3(BJ)": 15.1, "r²SCAN-D4": 9.9, "LC-ωPBE-D3(BJ)": 13.2}}], "B3LYP-D4_harmonic_wavenumbers_cm⁻¹": "21 24 37 40 44 64 72 85 116 121 128 133 160 178 194 211 228 265 275 289 295 360 366 374 393 474 485 521 533 535 549 625 626 654 664 682 691 695 720 934 937 1021 1022 1032 1042 1042 1050 1346 1346 1396 1398 1426 1427 1459 1459 1535 1543 1587 1592 1599 1602 2920 2923 3042 3042 3122 3123 3159 3159 3731 3738 3779 3784 3802 3809", "B3LYP-D4_atoms_Å": "Ru 0.000 0.000 0.000; O -2.146 -2.388 -0.788; C -2.682 -1.401 -0.207; C -4.173 -1.434 0.046; O -2.047 -0.369 0.187; H -4.411 -2.294 0.692; H -4.702 -1.586 -0.908; H -4.527 -0.510 0.522; O -0.201 1.412 2.968; C -0.407 2.221 2.021; C -0.717 3.664 2.353; O -0.373 1.901 0.787; H 0.094 4.079 2.971; H -0.841 4.273 1.449; H -1.640 3.706 2.953; O -0.367 0.889 -1.930; O 0.300 -0.886 1.922; O 2.114 0.464 -0.094; O 0.372 -1.898 -0.965; H -0.488 1.852 -1.865; H 1.225 -1.143 2.064; H 2.295 1.417 -0.053; H 0.889 -2.500 -0.408; H -0.577 -2.250 -0.954; H 0.364 0.771 -2.559; H 2.551 0.160 -0.907; H 0.148 -0.062 2.488", "its_clusters_with_outer_waters": [{"hydrogen_bonds_given_to_the_outer_waters": 6, "hydrogen_bonds_taken_from_them": 9, "ωB97M-V_charge_on_them_e": -0.07, "B3LYP-D4_bonds_to_the_centre_Å": {"carboxyl O of C₂H₃O₂": [2.112, 2.118], "H₂O": [2.15, 2.152, 2.158, 2.165]}, "ωB97M-V_chemical_potential_less_that_with_no_outer_waters_kJ_per_mol": -29.4}], "the_first_cluster's_B3LYP-D4_atoms_Å": "Ru 0.000 0.000 0.000; O -2.526 -2.151 0.112; C -2.848 -0.996 0.524; C -4.257 -0.741 1.001; O -2.037 -0.015 0.556; H -4.809 -1.680 1.123; H -4.775 -0.115 0.257; H -4.243 -0.183 1.948; O 0.288 1.502 2.942; C 0.203 2.325 1.992; C 0.183 3.803 2.289; O 0.115 1.972 0.764; H 0.954 4.050 3.033; H 0.326 4.400 1.380; H -0.795 4.054 2.731; O -0.573 0.852 -1.898; O 0.487 -0.879 1.902; O 2.104 0.087 -0.502; O -0.125 -1.961 -0.872; H -1.033 1.708 -1.736; H 1.431 -1.186 1.895; H 2.370 1.036 -0.573; H 0.539 -2.609 -0.517; H -1.028 -2.237 -0.541; H 0.199 1.112 -2.457; H 2.307 -0.300 -1.392; H 0.450 -0.063 2.478; O -3.207 2.476 1.107; H -2.781 3.012 0.414; H -2.801 1.590 0.973; O 1.745 -3.705 0.032; H 1.326 -4.333 0.681; H 2.153 -4.257 -0.652; O -1.115 -3.055 2.479; H -0.528 -2.273 2.351; H -1.729 -2.988 1.724; O 2.331 2.790 -0.859; H 1.497 2.791 -0.350; H 2.057 2.624 -1.787; O 1.593 1.719 -3.337; H 2.089 0.869 -3.403; H 1.466 2.034 -4.245; O 0.435 -5.189 1.858; H -0.147 -4.439 2.156; H 0.965 -5.426 2.634; O 0.299 -2.126 -3.551; H -0.303 -1.529 -4.019; H 0.027 -2.075 -2.600; O -1.455 3.314 -0.999; H -1.104 4.115 -1.417; H -0.785 3.045 -0.327; O 3.038 -1.682 1.411; H 2.957 -0.982 0.726; H 2.718 -2.486 0.941; O 0.374 2.266 5.573; H 0.366 2.015 4.617; H 1.265 2.041 5.878; O -4.183 -4.333 0.222; H -3.602 -3.536 0.177; H -3.642 -5.051 -0.138; O 2.579 -0.792 -3.023; H 3.384 -1.256 -3.296; H 1.808 -1.349 -3.312"}], "run_times": ["a search by a learned potential (OrbMol-v2, with a cheap continuum), with single points by B3LYP-D4 in C-PCM water in PySCF, 3 runs (3 to 26 atoms): 18 to 409 s each on 8 vCPUs (AMD EPYC, Intel Xeon).", "relaxation of the likeliest forms by B3LYP-D4 in C-PCM water, in PySCF, 3 runs (23 to 27 atoms): 398 to 1,198 s each on 8 vCPUs (AMD EPYC).", "a search by a learned potential (OrbMol-v2, with a cheap continuum), with single points and forces by B3LYP-D4 in C-PCM water in PySCF, 2 runs (23 to 26 atoms): 434 to 498 s each on 8 vCPUs (AMD EPYC).", "relaxation of the likeliest forms by B3LYP-D4 in C-PCM water, in PySCF, 2 runs (3 to 7 atoms): 17 to 29 s each on 4 vCPUs (AMD EPYC).", "vibrations by B3LYP-D4 in C-PCM water, in PySCF, 2 runs (3 to 7 atoms): 5 to 31 s each on 4 vCPUs (AMD EPYC).", "def2-TZVPD single points in PySCF, in four functionals in SMD water, and in ωB97M-V also in C-PCM and a vacuum, 7 runs (3 to 24 atoms): 11 to 1,056 s each on 4 vCPUs (AMD EPYC, Intel Xeon).", "vibrations by B3LYP-D4 in C-PCM water, in PySCF, 4 runs (20 to 27 atoms): 342 to 979 s each on 16 vCPUs (AMD EPYC, Intel Xeon).", "a search of outer waters by a learned potential (OrbMol-v2, with a cheap continuum), 5 runs (43 to 63 atoms): 577 to 1,518 s each on 32 vCPUs (AMD EPYC).", "relaxation with outer waters by B3LYP-D4 in C-PCM water, in PySCF, 4 runs (43 to 59 atoms): 378 to 1,034 s each on 16 vCPUs (AMD EPYC, Intel Xeon).", "vibrations with outer waters by B3LYP-D4 in C-PCM water, in PySCF, 9 runs (43 to 63 atoms): 1,061 to 4,389 s each on 32 vCPUs (AMD EPYC, Intel Xeon).", "def2-TZVPD single points in PySCF, in three functionals in SMD water, 2 runs (59 to 63 atoms): 883 to 1,195 s each on 32 vCPUs (AMD EPYC, Intel Xeon).", "def2-TZVPD single points in PySCF, in three functionals in SMD water, 3 runs (43 atoms): 897 to 1,159 s each on 8 vCPUs (AMD EPYC).", "a search by a learned potential (OrbMol-v2, with a cheap continuum), with single points and forces by B3LYP-D4 in C-PCM water in PySCF (27 atoms): 684 s on 16 vCPUs (AMD EPYC).", "def2-TZVPD single points in PySCF, in four functionals in SMD water, and in ωB97M-V also in C-PCM and a vacuum, 3 runs (27 atoms): 592 to 679 s each on 8 vCPUs (AMD EPYC).", "relaxation with outer waters by B3LYP-D4 in C-PCM water, in PySCF (63 atoms): 1,458 s on 32 vCPUs (Intel Xeon)."]}